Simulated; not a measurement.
{"formula": "Ti4Mo3Ga", "space_group": "Pmmm", "property": "Bader charges", "method": {"name": "r²SCAN, with Bader's analysis of the density", "program": "our DFT code", "known_error": "In our tests on over 100 crystals, our DFT code's and VASP's mean charges of an element differed by 0.01 e in the median, and by about 0.3 e at most, in perchlorates, where our DFT code's match a calculation with all the electrons."}, "notes": ["Sites are numbered by element in the order of the structure's list, and are given only where an element's atoms differ by 0.05 e or more.", "A Bader charge is not an oxidation state: in a salt it's usually smaller, and in an alloy it also counts how the atoms share the space.", "Our own script averages the atoms' charges, and gives any maximum of the density on a bond between two like atoms of a non-metal or metalloid to those atoms.", "Electrons between the atoms, as in an electride, count as an atom's unless the density has a maximum there."], "values": {"mean_charges_e": {"Ti": 1.11, "Mo": -1.12, "Ga": -1.09}, "charges_of_unlike_sites_e": {"Mo1": -1.22, "Mo2": -1.07}, "mean_basin_volumes_Å3": {"Ti": 10.6, "Mo": 21.2, "Ga": 19.7}}, "structure": {"cell": {"a": 3.223, "b": 4.512, "c": 8.645}, "sites": [["Ti", "1a", 0, 0, 0], ["Ti", "1c", 0, 0, 0.5], ["Ti", "2r", 0, 0.5, 0.2384], ["Mo", "1f", 0.5, 0.5, 0], ["Mo", "2s", 0.5, 0, 0.2572], ["Ga", "1h", 0.5, 0.5, 0.5]], "relaxed_in": "r²SCAN", "starting_structure": "a calculated one from the Alexandria database"}, "ground_state": {"method": "r²SCAN", "program": "our DFT code", "energy_above_hull_meV_per_atom": 58, "magnetic_order": "none"}, "run_times": {"this_property": ["Our DFT code, r²SCAN single point with Bader charges (8 atoms, 720 k-points): 33 s on 4 vCPUs (AMD EPYC)."]}}